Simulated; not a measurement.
{"formula": "BaSrAuP", "space_group": "F-43m", "property": "phonon spectrum", "method": {"name": "harmonic phonons by finite displacements in r²SCAN+rVV10", "program": "The DFT code for the forces and phonopy 4.13 for the interpolation, with our own scripts for the force constants and sums", "known_error": "In our tests of r²SCAN on insulators without moments, the highest optical frequency at Γ, without any longitudinal shift, was typically 1.3% from the measured one (91 crystals) and the entropy at 298 K 1.2% (62), with nine in ten within about 6 and 4%, but one soft polar mode was 30% too low."}, "notes": ["The force constants are from frozen waves at 8 distinct wavevectors, on a superlattice that is at least 21 Å across.", "The LO–TO splitting is from Born charges and ε∞ found by perturbation theory with r²SCAN.", "The optical frequencies at Γ are without the shift of the longitudinal modes.", "The sums over the modes are given whether or not the crystal survives to each temperature, and leave out anharmonicity and thermal expansion.", "An instability between the calculated wavevectors could be missed, as could a weak one to a uniform strain.", "The Debye temperature is that of a Debye spectrum with the same mean frequency, and can lie far from the usual one, which rests on the sound waves.", "The dispersion's lines are in the reciprocal axes of the conventional cell, and run from Γ up to the wave that doubles the primitive cell. A point with * is interpolated, which is least sure for the lowest branches, and can make a real mode imaginary. At ζ = 0 the longitudinal modes have their shift for that direction.", "The values leave out spin–orbit coupling."], "caution": "The crystal's structure or ground state is in some doubt; see the notes after the results.", "structure": {"cell": {"a": 7.657}, "sites": [["Ba", "4a", 0, 0, 0], ["Sr", "4b", 0.5, 0.5, 0.5], ["Au", "4c", 0.25, 0.25, 0.25], ["P", "4d", 0.75, 0.75, 0.75]], "relaxed_in": "r²SCAN+rVV10", "starting_structure": "a calculated one from the Alexandria database"}, "values": {"has_imaginary_modes": false, "highest_frequency_cm-1": 221, "optical_frequencies_at_gamma_cm-1": [71, 71, 71, 111, 111, 111, 154, 154, 154], "highest_longitudinal_frequency_at_gamma_cm-1": 221, "frequencies_at_zone_boundary_cm-1": {"L": [39, 39, 51, 87, 87, 96, 96, 96, 102, 174, 174, 206], "X": [42, 42, 54, 56, 66, 66, 99, 99, 144, 160, 160, 176]}, "dispersion_cm-1": {"(ζ, 0, 0)": {"ζ = 0": [0, 0, 0, 71, 71, 71, 111, 111, 111, 154, 154, 221], "ζ = 1/4*": [17, 17, 36, 69, 69, 79, 106, 109, 109, 156, 156, 222], "ζ = 1/2": [33, 33, 50, 66, 66, 87, 105, 105, 106, 158, 158, 214], "ζ = 3/4*": [40, 40, 53, 65, 65, 67, 101, 101, 130, 159, 159, 193], "ζ = 1": [42, 42, 54, 56, 66, 66, 99, 99, 144, 160, 160, 176]}, "(ζ, ζ, 0)": {"ζ = 0": [0, 0, 0, 71, 71, 71, 111, 111, 111, 154, 154, 221], "ζ = 1/4*": [23, 29, 43, 68, 77, 78, 104, 105, 112, 158, 165, 217], "ζ = 1/2": [37, 39, 49, 66, 87, 88, 95, 104, 118, 162, 174, 200], "ζ = 3/4*": [41, 44, 50, 60, 73, 73, 100, 110, 133, 167, 172, 175], "ζ = 1": [42, 42, 54, 56, 66, 66, 99, 99, 144, 160, 160, 176]}, "(ζ, ζ, ζ)": {"ζ = 0": [0, 0, 0, 71, 71, 71, 111, 111, 111, 154, 154, 221], "ζ = 1/8*": [19, 19, 30, 71, 72, 72, 109, 109, 110, 158, 158, 219], "ζ = 1/4": [32, 32, 47, 77, 77, 77, 104, 104, 107, 166, 166, 215], "ζ = 3/8*": [38, 38, 50, 82, 82, 90, 99, 99, 104, 172, 172, 209], "ζ = 1/2": [39, 39, 51, 87, 87, 96, 96, 96, 102, 174, 174, 206]}}, "density_of_states": {"bin_width_cm-1": 20, "percent_of_modes": [0, 9, 16, 17, 14, 15, 3, 2, 16, 3, 4, 0]}, "mean_frequency_cm-1": 100, "mean_frequency_by_element_cm-1": {"Ba": 87, "Sr": 95, "Au": 50, "P": 170}, "debye_temperature_of_the_mean_frequency_K": 193, "widest_gap_cm-1": 10, "branch_groups": [{"branches": 9, "range_cm-1": [0, 144], "kinetic_energy_percent": {"Au": 33, "Sr": 32, "Ba": 32}}, {"branches": 3, "range_cm-1": [154, 221], "kinetic_energy_percent": {"P": 92}}], "zero_point_energy_meV_per_atom": 18.7, "vibrational_free_energy_meV_per_atom": {"50 K": 17, "100 K": 9, "200 K": -23, "298 K": -66, "600 K": -242, "1000 K": -536}, "vibrational_entropy_J_per_K_mol_atoms": {"50 K": 9.6, "100 K": 21.7, "200 K": 37.2, "298 K": 46.8, "600 K": 64.0, "1000 K": 76.7}, "isochoric_heat_capacity_J_per_K_mol_atoms": {"50 K": 13.8, "100 K": 20.6, "200 K": 23.7, "298 K": 24.3, "600 K": 24.8, "1000 K": 24.9}, "isochoric_specific_heat_at_298_K_J_per_g_K": 0.215, "mean_on_site_force_constant_N_per_m": {"Ba": 69, "Sr": 50, "Au": 33, "P": 54}, "rms_displacement_along_one_axis_at_298_K_Å": {"Ba": 0.11, "Sr": 0.117, "Au": 0.138, "P": 0.108}, "rms_displacement_along_one_axis_at_0_K_Å": {"Ba": 0.041, "Sr": 0.048, "Au": 0.043, "P": 0.059}}, "ground_state": {"method": "r²SCAN+rVV10", "program": "dft", "energy_above_hull_meV_per_atom": 67, "magnetic_order": "none"}, "notes_on_the_results": {"notes": ["The zone's boundary is listed only where a wave doubles the cell. The softest mode there has 83% of its kinetic energy on Au and 12% on Ba, and moves the atoms mostly across the wavevector. Au moves furthest.", "The remaining notes are on the crystal's structure and ground state.", "At its size, the gap in r²SCAN+rVV10 is typically 20 to 40% too narrow, by our tests, and can be under half the real one."]}, "run_times": {"this_property": ["r²SCAN+rVV10 single point, 5 runs (4 atoms, 256 k-points): 10 to 32 s each on 4 vCPUs (Intel Xeon), summing to 1.8 min.", "r²SCAN+rVV10 single point, 26 runs: from 12 s (8 atoms, 128 k-points) to 47 s (16 atoms, 64 k-points) on 16 vCPUs (Intel Xeon), summing to 11 min.", "r²SCAN DFPT permittivity and Born charges with their ground state (4 atoms, 6×6×6 k-mesh, 10×10×10 k-mesh for the density and further k-points of its own for the field's response): 1.7 min on 4 vCPUs (Intel Xeon).", "phonopy, phonon spectrum and thermal properties from given force constants (4 atoms): 2 s on 4 vCPUs (AMD EPYC).", "phonopy, phonon density of states from given force constants (4 atoms): 2 s on 4 vCPUs (AMD EPYC).", "phonopy, phonon dispersion from given force constants (4 atoms): 1 s on 4 vCPUs (AMD EPYC).", "Together these used 3.1 vCPU-hours."]}}